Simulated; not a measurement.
{"formula": "CrSbSe", "space_group": "P2_13", "property": "lattice thermal conductivity", "of": {"temperature_K": 600}, "method": {"name": "the phonons' Boltzmann equation with three-phonon, four-phonon and isotope scattering but none by spins, and wave-like tunnelling between branches, on forces from r²SCAN", "program": "The DFT code, phono3py 4.13 and FourPhonon 1.3, with our own scripts for the force constants", "known_error": "In our test of r²SCAN near 300 K on 44 crystals that are bonded in three dimensions, it lay typically 13% above single crystals' measured values and 50% above polycrystals', and one in ten was off by a factor of 2. None of those was a metal or a magnet, or held hydrogen."}, "notes": ["The crystal is taken as perfectly ordered, and any mixing of its elements on one kind of site, as in a solid solution, would usually lower the conductivity, and greatly if their masses differ widely.", "The conductivity is a mean over directions, for the perfect lattice as it is at 0 K, whether or not that survives to this temperature.", "The force constants were fitted to the forces in 90 randomly displaced supercells, with Born charges found by perturbation theory with PBEsol+U, on the crystal as relaxed in that, with a U of 2.8 eV on Cr.", "The forces are those of the ferromagnetic state that was calculated, at 0 K. Heat that the spins carry is left out, and so is their scattering of phonons. That scattering would lower the lattice's part, above all where the spins are disordered. In our test at 300 K, MnF₂, MnO and MnTe, and NiO and Fe₂O₃ with a U, came out at 0.7 to 1.4 times their measured conductivities, but Cr₂O₃ at 3.4 times.", "The strongest bonds set the cubic forces' share, which says little of a loosely held atom.", "The carriers' medians are weighted by the heat that each mode carries, and that of the free path needn't be the product of the other two. These medians follow whichever modes still carry the heat, so more scattering can raise them.", "Branches are counted from the lowest at each wavevector.", "The phonons' mesh has 729 wavevectors, and a listed mode's share of the heat is that of all its equivalent wavevectors together. The modes nearest Γ also stand for the longer waves that the mesh misses, so their shares, and those of the lowest frequencies, depend on the mesh.", "Tunnelling between branches is in the conductivity, and is left out of the shares of the heat and of the medians.", "The grains' walls are taken to scatter every phonon.", "The heat capacity and the diffusivity too are the vibrations' alone.", "Wavevectors q are in the reciprocal axes of the conventional cell.", "The values leave out spin–orbit coupling.", "The remaining notes are on the crystal's structure and ground state.", "r²SCAN can choose the wrong magnetic order, or give one to a crystal that really has none."], "caution": "The crystal's structure or ground state is in some doubt; see the notes after the results.", "structure": {"cell": {"a": 6.403}, "sites": [["Cr", "4a", 0.2627, 0.2627, 0.2627], ["Sb", "4a", 0.6282, 0.6282, 0.6282], ["Se", "4a", 0.866, 0.866, 0.866]], "relaxed_in": "r²SCAN", "starting_structure": "a calculated one from the Alexandria database"}, "values": {"conductivity_W_per_m_K": 6.4, "isotopically_pure_conductivity_W_per_m_K": 6.5, "conductivity_in_100_nm_grains_W_per_m_K": 3.9, "frequency_below_which_heat_is_carried_in_100_nm_grains_cm-1": {"50%": 62, "90%": 95}, "percent_of_heat_by_the_lowest_three_branches_in_100_nm_grains": 78, "lattice_thermal_diffusivity_mm2_per_s": 3.4, "isochoric_heat_capacity_MJ_per_m3_K": 1.87, "heat_carriers": {"median_free_path_nm": 62, "median_speed_km_per_s": 2.4, "median_lifetime_ps": 22, "percent_of_heat_capacity_that_carries_half_the_heat": 1.5}, "frequency_below_which_heat_is_carried_cm-1": {"50%": 55, "90%": 84}, "percent_of_heat_by_frequency_cm-1": {"0 to 20": 3, "20 to 40": 27, "40 to 60": 28, "60 to 80": 29, "80 to 100": 7, "100 to 120": 3, "over 120": 2}, "percent_of_heat_by_branch": {"1": 33, "2": 28, "3": 25, "4": 5, "5": 2, "6": 1, "7 to 36": 7}, "modes_that_carry_the_most_heat": [{"branch": 3, "at": "q = (1/9, 1/9, 0)", "equivalent_wavevectors": 12, "frequency_cm-1": 37, "speed_km_per_s": 4.4, "lifetime_ps": 35, "percent_of_heat": 4.3}, {"branch": 3, "at": "q = (1/9, 0, 0)", "equivalent_wavevectors": 6, "frequency_cm-1": 28, "speed_km_per_s": 4.7, "lifetime_ps": 49, "percent_of_heat": 4.1}, {"branch": 1, "at": "q = (1/9, 1/9, 0)", "equivalent_wavevectors": 12, "frequency_cm-1": 21, "speed_km_per_s": 2.6, "lifetime_ps": 76, "percent_of_heat": 3.3}, {"branch": 3, "at": "q = (2/9, 1/9, 1/9)", "equivalent_wavevectors": 24, "frequency_cm-1": 62, "speed_km_per_s": 3.8, "lifetime_ps": 22, "percent_of_heat": 3.0}, {"branch": 2, "at": "q = (1/9, 1/9, 0)", "equivalent_wavevectors": 12, "frequency_cm-1": 25, "speed_km_per_s": 2.9, "lifetime_ps": 50, "percent_of_heat": 2.8}, {"branch": 3, "at": "q = (1/9, 1/9, 1/9)", "equivalent_wavevectors": 8, "frequency_cm-1": 45, "speed_km_per_s": 4.2, "lifetime_ps": 37, "percent_of_heat": 2.6}, {"branch": 2, "at": "q = (1/9, 0, 0)", "equivalent_wavevectors": 6, "frequency_cm-1": 15, "speed_km_per_s": 2.6, "lifetime_ps": 67, "percent_of_heat": 1.7}, {"branch": 3, "at": "q = (2/9, 0, 1/9)", "equivalent_wavevectors": 12, "frequency_cm-1": 58, "speed_km_per_s": 4.0, "lifetime_ps": 21, "percent_of_heat": 1.7}], "heat_capacity_weighted_anharmonic_linewidth_percent_of_frequency": 1.5, "cubic_forces_at_classical_thermal_displacements_percent_of_harmonic": 24, "four_phonon_percent_of_heat_carrying_phonons_scattering": 8, "tunnelling_percent_of_conductivity": 2}, "ground_state": {"method": "r²SCAN", "program": "dft", "energy_above_hull_meV_per_atom": 95, "magnetic_order": "ferromagnetic"}, "notes_on_the_results": {"notes": ["The conductivity would be 9% higher without four-phonon scattering, and unchanged in the relaxation-time approximation.", "Our own correction for the longest sound waves, which phono3py's mesh samples poorly, gives 9% of the conductivity.", "By the fitted force constants, the lowest optical mode at Γ is 84 cm⁻¹, with 58% of its kinetic energy on Sb, 27% on Se and 15% on Cr; and the lowest mode of the waves that double the cell, at X, is 60 cm⁻¹, moving the atoms mostly across the wavevector, with 54% of its kinetic energy on Sb, 29% on Se and 17% on Cr. A mode can be low because its atoms are heavy, so these shares needn't show which atom is held most loosely.", "A separate calculation of its harmonic spectrum, by frozen waves, found no imaginary mode at its own wavevectors.", "The remaining notes are on the crystal's structure and ground state.", "Without a U, the gap in r²SCAN of a compound with moments on an open d shell can be several times too narrow."]}, "run_times": {"this_property": ["Drawing of randomly displaced supercells: 1 s on 4 vCPUs (Intel Xeon).", "r²SCAN single point, 94 runs (spin-polarised): from 13 s (36 atoms, 2×2×2 k-mesh) to 82 s (60 atoms, 12 k-points) on 16 vCPUs (AMD EPYC), summing to 52 min.", "PBEsol+U single point, 14 runs (12 atoms, spin-polarised): from 7 s (3×3×3 k-mesh, light settings) to 25 s (250 k-points) on 4 vCPUs (AMD EPYC), summing to 3.6 min.", "PBEsol+U search for the lowest filling of the orbitals, 2 runs (12 atoms, 3×3×3 k-mesh, spin-polarised, light settings): 9 to 30 s each on 4 vCPUs (AMD EPYC).", "PBEsol+U relaxation (12 atoms, 5×5×5 k-mesh, spin-polarised, 5 steps): 11 s on 16 vCPUs (AMD EPYC).", "PBEsol+U single point with band energies, 3 runs (12 atoms, 250 k-points, spin-polarised): from 33 s (bands at 20 k-points) to 45 s (bands at 29 k-points) on 4 vCPUs (AMD EPYC), summing to 2.0 min.", "PBEsol+U DFPT permittivity and Born charges with their ground state (12 atoms, 250 k-points, further k-points of its own for the field's response, spin-polarised): 55 s on 16 vCPUs (AMD EPYC).", "phono3py and FourPhonon, phonon Boltzmann transport with three-phonon scattering and randomly sampled four-phonon processes, after a fit of force constants to given forces (12 atoms, 729 three-phonon q-points): 1.7 min on 16 vCPUs (Intel Xeon).", "Together these used 15 vCPU-hours."]}}